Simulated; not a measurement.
{"formula": "NbVCrRu", "space_group": "P4mm", "property": "plasma frequency and Fermi velocity", "method": {"name": "r²SCAN", "program": "The DFT code and BoltzTraP2 26.3.1", "known_error": "In our tests on 28 metals, its plasma frequencies missed the measured ones by 13% in the median and were mostly too high, most of all in the magnets Fe and FeSn, at 1.7 and 2.6 times the measured."}, "notes": ["BoltzTraP2 interpolated the bands from 2048 irreducible k-points. The sums over the Fermi surface are at 300 K, without spin–orbit coupling. The plasma frequency is Drude's, unscreened. All electrons are taken to have one mean free path λ, which isn't calculated. Correlations that make electrons heavier are left out.", "These are the figures of the magnetic order that is given, and can change much with that order.", "The remaining notes are on the crystal's structure and ground state.", "r²SCAN puts the magnetic metals Cr, Fe and Co too low in energy beside many of their compounds, so one that has been made can seem unstable, most of all where that element is among its competing phases."], "caution": "The crystal's structure or ground state is in some doubt; see the notes after the results.", "values": {"plasma_frequency_eV": 4.14, "rms_fermi_velocity_1e5_m_per_s": 4.05, "resistivity_times_mean_free_path_1e-16_ohm_m2": 13.7, "lowest_plasma_frequency_eV": 3.62, "highest_plasma_frequency_eV": 4.37, "resistivity_times_mean_free_path_along_best_axis_1e-16_ohm_m2": 12.8, "resistivity_times_mean_free_path_along_worst_axis_1e-16_ohm_m2": 16.0, "spin_polarisation_of_current_percent": 2}, "structure": {"cell": {"a": 3.033, "c": 6.121}, "sites": [["Nb", "1a", 0, 0, 0], ["V", "1a", 0, 0, 0.4812], ["Cr", "1b", 0.5, 0.5, 0.2548], ["Ru", "1b", 0.5, 0.5, 0.7302]], "relaxed_in": "r²SCAN", "starting_structure": "a calculated one from the Alexandria database"}, "ground_state": {"method": "r²SCAN", "program": "dft", "energy_above_hull_meV_per_atom": 78, "magnetic_order": "ferrimagnetic", "kind_of_order_is_decided_in_this_method": false}, "notes_on_the_results": {"notes": ["The plasma frequency is 4.37 eV in the ab plane and 3.62 along c, with a root mean square of 4.14.", "The resistivity times λ is 12.8 × 10⁻¹⁶ Ω m² in the ab plane and 16.0 along c, with a harmonic mean of 13.7.", "The mean plasma frequency is 2.95 eV for the spin of the positive moments and 2.90 eV for the spin of the negative moments, which add in squares. In these sums the two spins have 0.17 and 0.39 states per eV and atom, with root-mean-square velocities of 5.23 and 3.41 × 10⁵ m/s. With one relaxation time, the current's spin polarisation is 2%, in favour of the spin of the positive moments.", "The remaining notes are on the crystal's structure and ground state.", "DFT often gives a metal weak moments that the real one lacks, so this one's may not be real."]}, "run_times": {"this_property": ["r²SCAN single point with band energies, 8 runs (4 atoms, 3,872 k-points, spin-polarised): from 13 s (bands at 324 k-points) to 36 s (bands at 320 k-points) on 16 vCPUs, summing to 2.8 min.", "BoltzTraP2, band interpolation and Boltzmann transport, 4 runs (4 atoms, 9 bands): from 9 s (126 irreducible k-points) to 38 s (2,048 irreducible k-points) on 4 vCPUs (AMD EPYC), summing to 66 s.", "Together these used 49 vCPU-minutes."]}}